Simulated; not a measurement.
{"material": "Fm-3m ThSe(100) on Fm-3m Rh(100)", "family": "joints between two conductors", "design": {"substrate": "Rh", "film": "ThSe", "fit": 1}, "method": "One abrupt interface between two stoichiometric slabs in vacuum, at 0 K, with the film strained to the substrate. Each crystal was relaxed beforehand in r²SCAN+rVV10 in VASP. The learned potential PET-MAD ranked its faces and endings, and with D3 chose the arrangement, and but for a ferromagnet set the film's thinning and inner displacements and each slab's far face, which DFT holds as they are. r²SCAN+rVV10 in our DFT code (PAW, 480 eV, dipole correction) relaxed up to 6 Å on each side of the interface, and the same atoms of each slab alone, for up to three pairs of endings. The values are those of the pair with the highest work of separation less what its two cuts cost in the potential.", "check_against_measurements": {"summary": "The works were compared with published values for 30 pairs. The 6 pairs of solid elements, whose values rest on estimated surface energies, were 0.27 J/m² off (root mean square), but the 24 of a metal on a carbide, nitride or boride, mostly measured as liquid drops and then raised by 28% (the median by which the solid metals' calculated surface energies exceed their liquids' measured surface tensions), were 1.3 J/m² too high on average, and their differences hardly beat predicting none (1.15 against 1.26 J/m²). The work functions of 41 faces, nearly all of elements, were 0.31 eV off, and 0.11 eV too low on average. Works between other compounds, and the distance, are unchecked. About a fifth of the library was added after this comparison: most of its magnets, ordered alloys and semimetals, every crystal of over 24 atoms, and those with Pr, Nd or a noble gas.", "properties": {"work of separation": {"bar": "missed, with an error in a change of 1.18 J/m², against a bar of 0.45 and 1.44 for predicting no change", "least_change_taken_as_resolved": "1.45 J/m²"}, "contact potential": {"bar": "missed, with an error in a change of 0.41 eV, against a bar of 0.30 and 0.82 for predicting no change", "least_change_taken_as_resolved": "0.45 eV"}}}, "warnings": ["Nothing tests whether the two crystals would react, or whether this interface could be grown. Other faces, endings or oxygen contents can give very different values."], "substrate": {"formula": "Rh", "space_group": "Fm-3m", "lattice_lengths_A": [3.795, 3.795, 3.795], "face": "(100)", "cells_in_the_ending": 1, "outer_planes_before_relaxing": "Rh, Rh at 1.9 Å", "bare_work_function_eV": 5.17}, "film": {"formula": "ThSe", "space_group": "Fm-3m", "lattice_lengths_A": [5.926, 5.926, 5.926], "face": "(100)", "cells_in_the_ending": 1, "outer_planes_before_relaxing": "ThSe, ThSe at 3.0 Å", "bare_work_function_eV": 2.68}, "fit": "2 cells of ThSe(100) on 5 of Rh(100), with [010] along [01-3], in 36.0 Å² and 51 atoms; the film is strained by +1.2% and +1.2% in the plane and −0.2% along its normal", "values": {"work_of_separation_J_per_m2": 3.65, "shortest_distance_across_A": 2.51, "contact_potential_eV": -2.49}, "standard_errors": {}, "definitions": {"work_of_separation_J_per_m2": "The energy to part the interface into two relaxed slabs, with the film still strained.", "shortest_distance_across_A": "The shortest distance between an atom of the substrate and one of the film.", "contact_potential_eV": "The film's work function less the substrate's, on the bare faces that join."}, "search": ["the learned potential PET-MAD, with D3's dispersion, relaxed 32 placings, and has a work of separation of 3.57 J/m² for this one", "ThSe ends, before relaxing and in one cell of its face, in ThSe, ThSe at 3.0 Å"], "other_endings": [], "bonding": "shortest distance across 2.51 Å (Se–Rh, the film's atom first); contacts within 1.17 times their covalent radii and 0.7 Å of both atoms' shortest: Se–Rh 5.6 per nm² at 2.51–2.52 Å, Th–Rh 16.7 per nm² at 2.54–2.97 Å", "structure": {"cell_A": [[2.683, 5.366, 0.0], [-5.366, 2.683, 0.0], [0.0, 0.0, 36.0]], "symbols": "Rh Rh Rh Rh Rh Rh Rh Rh Rh Rh Rh Rh Rh Rh Rh Rh Rh Rh Rh Rh Rh Rh Rh Rh Rh Rh Rh Rh Rh Rh Rh Rh Rh Rh Rh Th Se Th Se Th Se Th Se Th Se Th Se Th Se Th Se", "substrate_atoms": 35, "positions_from_the_learned_potential_A": [[0.01, 5.36, 6.56], [-1.34, 4.02, 8.37], [-2.68, 2.68, 10.26], [-1.34, 4.02, 12.16], [-2.69, 2.69, 14.06], [-1.34, 4.03, 15.91], [-2.66, 2.66, 17.73], [-2.68, 2.68, 6.56], [-1.34, 6.71, 8.37], [-2.68, 5.37, 10.26], [-1.34, 6.71, 12.16], [-2.69, 5.37, 14.05], [-1.38, 6.73, 15.89], [-2.69, 5.39, 17.95], [-2.68, 5.36, 6.56], [-4.02, 4.02, 8.37], [-5.37, 2.68, 10.26], [-4.02, 4.02, 12.16], [2.68, 5.37, 14.04], [-4.0, 4.06, 15.97], [-5.36, 2.68, 17.82], [-2.68, 8.05, 6.56], [1.34, 4.02, 8.37], [0.0, 2.68, 10.26], [1.34, 4.02, 12.16], [0.0, 2.68, 14.05], [1.32, 3.99, 15.98], [-0.0, 2.66, 17.94], [0.01, 2.68, 6.56], [-1.34, 1.34, 8.37], [0.0, 5.37, 10.26], [-1.34, 1.34, 12.16], [0.0, 5.37, 14.05], [-1.3, 1.32, 15.9], [-0.03, 5.39, 17.74], [-0.58, 1.96, 28.87], [-3.26, 3.3, 29.44], [-3.28, 3.36, 26.36], [-0.6, 2.02, 26.04], [-0.4, 2.06, 23.16], [-3.22, 3.2, 23.21], [-3.54, 3.44, 19.98], [-0.84, 2.12, 20.28], [-1.92, 5.98, 28.87], [0.76, 4.64, 29.44], [0.74, 4.71, 26.36], [-1.94, 6.05, 26.04], [-2.17, 6.0, 23.15], [0.65, 4.86, 23.2], [0.93, 4.59, 19.97], [-1.77, 5.91, 20.27]], "relaxed_positions_A": [[0.01, 5.36, 6.56], [-1.34, 4.02, 8.37], [-2.68, 2.68, 10.26], [-1.34, 4.02, 12.16], [-2.68, 2.69, 14.06], [-1.34, 4.02, 15.92], [-2.69, 2.67, 17.74], [-2.68, 2.68, 6.56], [-1.34, 6.71, 8.37], [-2.68, 5.37, 10.26], [-1.34, 6.71, 12.16], [-2.69, 5.37, 14.06], [-1.37, 6.72, 15.9], [-2.68, 5.39, 17.97], [-2.68, 5.36, 6.56], [-4.02, 4.02, 8.37], [-5.37, 2.68, 10.26], [-4.02, 4.02, 12.16], [2.68, 5.37, 14.05], [-4.01, 4.07, 15.96], [-5.36, 2.68, 17.82], [-2.68, 8.05, 6.56], [1.34, 4.02, 8.37], [0.0, 2.68, 10.26], [1.34, 4.02, 12.16], [0.01, 2.68, 14.06], [1.33, 3.99, 15.97], [-0.0, 2.66, 17.97], [0.01, 2.68, 6.56], [-1.34, 1.34, 8.37], [0.0, 5.37, 10.26], [-1.34, 1.34, 12.16], [-0.01, 5.36, 14.06], [-1.31, 1.32, 15.9], [0.0, 5.38, 17.75], [-0.59, 1.92, 28.86], [-3.27, 3.26, 29.43], [-3.29, 3.32, 26.36], [-0.61, 1.98, 26.03], [-0.53, 2.01, 23.16], [-3.26, 3.28, 23.23], [-3.55, 3.42, 20.01], [-0.85, 2.15, 20.28], [-1.93, 5.94, 28.86], [0.75, 4.6, 29.43], [0.73, 4.67, 26.36], [-1.95, 6.01, 26.03], [-2.06, 6.03, 23.15], [0.67, 4.75, 23.23], [0.94, 4.61, 20.0], [-1.76, 5.88, 20.27]], "largest_force_eV_per_A": 0.059}, "run_times": ["structure search with the learned potential PET-MAD and D3 (51 atoms): 86 s on 16 vCPUs (AMD EPYC).", "r²SCAN+rVV10 relaxation of a slab in our DFT code, 3 runs (16 to 51 atoms): 44 to 193 s each on 16 vCPUs (AMD EPYC).", "r²SCAN+rVV10 single point of a slab in our DFT code, 3 runs (16 to 51 atoms): 25 to 119 s each on 16 vCPUs (AMD EPYC, Intel Xeon)."]}